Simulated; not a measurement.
{"formula": "La8Co2Ag3", "space_group": "C2/m", "property": "orbital make-up of the electronic states", "method": {"name": "r²SCAN, with Löwdin's projections of the states", "program": "our DFT code", "known_error": "In our tests on 61 crystals, our DFT code and VASP agreed within 0.05 eV on a centre and 1 point on a share nine times in ten, but another choice of orbitals often changes a share by 10 to 60% of itself, and typically moves a centre by 0.1 eV, or by 0.3 for an early metal's d and 0.7 for a metal's p."}, "notes": ["Our DFT code projects the states on free atoms' orbitals, made orthogonal by Löwdin's method, and our own script averages over energy, so counts and shares are approximate.", "A shell's centre is the mean energy of the middle 80% of its filled states, over all its element's atoms, and its marks are the means around their 10% and 90% points. Its count includes its share of the bonds, so a formally empty shell has one too.", "Energies are from the Fermi level, and states are counted down to −12 eV, or −17 for La 5d. A shell may have gaps between its marks, so its centre is a mean and needn't be a level. Weight in a distant band can pull a mark far out, and the centre too.", "Densities of states are of both spins, and are converged to about 5%, except beside narrow peaks and in dips. Those at the Fermi level are averaged over about 0.1 eV, so beside a steep edge they take in its tail.", "The rest of the states lies in shells that aren't named, such as most elements' outer s, or in no orbital, as between the atoms. Most metals' empty p shells aren't projected on, so their neighbours' counts and shares take in part of that weight.", "The d shell of La is wide enough to take in part of the neighbours' states, so its weight in the filled states and at the Fermi level can be too high.", "The f shell of La is empty in the free atom, so its count is mixed in from other states, and its weight in the filled states and at the Fermi level depends much on the projection.", "The remaining notes are on the crystal's structure and ground state.", "r²SCAN puts the magnetic metals Cr, Fe and Co too low in energy beside many of their compounds, so one that has been made can seem unstable, most of all where that element is among its competing phases."], "caution": "The crystal's structure or ground state is in some doubt; see the notes after the results.", "values": {"filled_shells": {"La 5d": {"electrons_per_atom": 2.3, "centre_eV": -1.38, "lower_mark_eV": -3.3, "upper_mark_eV": -0.2}, "La 4f": {"electrons_per_atom": 0.2, "centre_eV": -1.32, "lower_mark_eV": -3.2, "upper_mark_eV": -0.2}, "Co 3d": {"electrons_per_atom": 7.9, "centre_eV": -1.72, "lower_mark_eV": -2.2, "upper_mark_eV": -1.1}, "Ag 4d": {"electrons_per_atom": 9.7, "centre_eV": -5.2, "lower_mark_eV": -5.8, "upper_mark_eV": -4.7}}, "states_at_the_fermi_level_per_eV_per_atom": 0.93, "mean_states_per_eV_per_atom_in_ranges_from_the_fermi_level": {"−1.5 to 0 eV": 0.89, "−0.3 to 0 eV": 0.86, "0 to 0.3 eV": 1.04, "0 to 1.5 eV": 1.3}, "shares_at_the_fermi_level_percent": {"La 5d": 68, "Co 3d": 7, "La 4f": 6, "Ag 4d": 1, "the rest": 18}, "states_at_the_fermi_level_per_eV_per_atom_of_its_element": {"La 5d": 1.03, "La 4f": 0.094, "Co 3d": 0.41, "Ag 4d": 0.037}}, "structure": {"cell": {"a": 15.589, "b": 7.454, "c": 6.735, "beta": 99.35}, "sites": [["La", "4i", 0.1887, 0, 0.3879], ["La", "4i", 0.4149, 0, 0.7078], ["La", "8j", 0.1453, 0.2437, 0.8665], ["Co", "4i", 0.2709, 0, 0.8243], ["Ag", "2a", 0, 0, 0], ["Ag", "4h", 0, 0.1787, 0.5]], "relaxed_in": "r²SCAN", "starting_structure": "a calculated one from the Alexandria database"}, "ground_state": {"method": "r²SCAN", "program": "our DFT code", "energy_above_hull_meV_per_atom": 98, "magnetic_order": "ferromagnetic"}, "notes_on_the_results": {"notes": ["Within 1.5 eV of the Fermi level the density of states, per eV and atom and averaged over about 0.1 eV, is highest (2.02) at the lower end of that range. Within 1.5 eV of the Fermi level it is lowest (0.60) at −1.25 eV.", "The remaining notes are on the crystal's structure and ground state.", "DFT often gives a metal weak moments that the real one lacks, so this one's may not be real."]}, "run_times": {"this_property": ["Our DFT code, r²SCAN single point with density of states, 2 runs (13 atoms, 6×6×6 k-mesh, 10×10×10 k-mesh for the density of states, spin-polarised): 4.2 to 5.3 min each on 16 vCPUs (AMD EPYC)."]}}